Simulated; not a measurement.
{"formula": "HfNb2Ir", "space_group": "F-43m", "property": "Mössbauer parameters", "of": {"nucleus": "193Ir"}, "method": {"name": "r²SCAN", "program": "dft", "known_error": "In our tests its isomer shifts missed 7 measured ones by 0.12 mm/s on average, of a range of 2.5, but none was in an alloy."}, "notes": ["The parameters are for atoms at rest. They are calculated with harder PAW data than usual. Velocities are for the γ ray of 73 keV.", "The isomer shift is against Ir metal, from the density at the nucleus by a straight line that is fitted to the measured shifts of 7 sites. So few sites make the known error itself unsure, and five of them are complex ions, which we calculated in salts of our own choice.", "The values leave out spin–orbit coupling."], "values": {"sites": {"Ir": {"isomer_shift_mm_per_s": 1.32, "quadrupole_splitting_mm_per_s": 0}}}, "structure": {"cell": {"a": 6.518}, "sites": [["Hf", "4a", 0, 0, 0], ["Nb", "4b", 0.5, 0.5, 0.5], ["Nb", "4c", 0.25, 0.25, 0.25], ["Ir", "4d", 0.75, 0.75, 0.75]], "relaxed_in": "r²SCAN", "starting_structure": "a calculated one from the Open Quantum Materials Database"}, "ground_state": {"method": "r²SCAN", "program": "dft", "energy_above_hull_meV_per_atom": 97, "magnetic_order": "none"}, "notes_on_the_results": {"notes": ["By Löwdin's projections, Ir's d orbitals hold 7.82 electrons. These counts move charge from anions to cations, so they compare only between sites with like neighbours, and to about 0.03 electron."]}, "run_times": {"this_property": ["r²SCAN single point with electric field gradients, 2 runs (4 atoms, 800 eV cutoff): 40 s (18×18×18 k-mesh) and 98 s (24×24×24 k-mesh) on 4 vCPUs (AMD EPYC).", "r²SCAN single point (4 atoms, 15×15×15 k-mesh): 19 s on 4 vCPUs (AMD EPYC).", "Together these used 10 vCPU-minutes."]}}